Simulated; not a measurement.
{"title": "HBr splitting its H–Br bond, from starts over GaBr₂ and As, on bare In₀.₅Ga₀.₅As(110) (after 2 HBr)", "sort": "a cation's further halogenation", "process": "chemical etching, by neutral molecules or atoms in a vacuum, with no ions, light or solvent", "equation": "*GaBr₂ + HBr(g) → *GaBr₂–Br + H (on 1 As), where Br65 is shared with In54", "notation": "A star marks an atom that is bound to the rest of the solid, a dot a dangling bond, and (g) one molecule or atom in the gas. A cation is written with every halogen that touches it, shared ones included, and without its other anions, so that isn't its valence.", "surface": "bare In₀.₅Ga₀.₅As(110). The surface had already been through *Ga + *As + HBr(g) → *Ga–Br + *As–H. Then came *GaBr + *As + HBr(g) → *GaBr–Br + *As–H. Each earlier step gave the lowest such product that a search found, whatever its barrier. A freer search of one of those steps ended with another bond broken, and the search for this step didn't start from that form, whatever its energy.", "molecules": ["HBr, hydrogen bromide"], "series": [{"series": "A molecule parts over two of the surface's atoms (the etchant: HBr; the proton's relay: none; the earlier steps: 2 × HBr on one cation; the atoms to which its halves are drawn: a cation and As)", "what_changes": "the surface and its site", "here": "bare In₀.₅Ga₀.₅As(110); Ga and As"}, {"series": "A molecule parts over two of the surface's atoms (the etchant: HBr; the proton's relay: none; the surface: bare In₀.₅Ga₀.₅As(110); the atoms to which its halves are drawn: Ga and As; the earlier steps' gas: HBr)", "what_changes": "the number of earlier steps on that atom", "here": "2"}, {"series": "A molecule parts over two of the surface's atoms (the etchant: HX; the proton's relay: none; the surface: bare In₀.₅Ga₀.₅As(110); the earlier steps: 2 × HX on one Ga; the atoms to which its halves are drawn: Ga and As)", "what_changes": "the halogen X", "here": "Br"}], "method": {"slab": "The slab was cut from the bulk crystal, with 5 atomic layers and a bare, relaxed back. The lowest 2 are held. For this record DFT relaxed all but the 24 held atoms of the slab's 64 (Ga₁₅In₁₅As₃₀H₂Br₂), in a periodic cell of 10.16 by 14.35 Å at 90° (1.46 nm²) that is 25 Å high. The cell's sides and the held atoms' places were set beforehand, with our DFT code, another plane-wave PAW code.", "dft": "Plane-wave PAW DFT in VASP 6.6.1, with a cutoff of 500 eV, a 2×2 mesh of k-points shifted from Γ by 0.5 and 0.5 of a step, Gaussian smearing of 0.01 eV and a dipole correction. Each gas is one molecule in a box, at the same cutoff. The PAW datasets are VASP's As_GW, As_d, Br_GW, Ga_d, H_GW and In_d, whose projectors are applied in real space on slabs. Of an element's two, the one with the d shell as valence is for its atoms in the bonds that the search named, those that leave, those bound to N, O or F before the step, and a gas's. Structures were converged on r²SCAN+rVV10's own forces, to 0.045 eV/Å unless a doubt says otherwise, by our optimiser, in which a learned potential only chooses the next point. Each energy is then a single point from a fresh start, with its total moment held at a whole number. Where a closed shell on a slab had orbitals that polarise easily, or a narrow gap, a start with opposed moments was tried too, and a triplet if that won, if the gap was narrow or, in r²SCAN+rVV10, if one atom had filled and empty levels close together. A molecule with a small gap was tried at other total moments. Other methods began from r²SCAN+rVV10's moments, and on a slab kept an open shell's total. The lowest state is given, and that search can miss a lower one. The values in HSE06-D3(BJ), rev-vdW-DF2 and RPBE are such single points on r²SCAN+rVV10's structures, and not those methods' own minima or saddles. RPBE has no dispersion term, so can put a state that dispersion binds, as it does a large adsorbed molecule, far too high. Short launches in RPBE start each run, seed its spins, and print the charges of r²SCAN+rVV10's orbitals, which they then hold still. Their energies and forces, of which VASP can warn, aren't used. HSE06's exact exchange is on VASP's coarser grid (PRECFOCK = Fast), which by an estimate puts about 1% of such cases off by 0.02 to 0.05 eV, or over 10% of a small value.", "search": "Paths were searched with the potential PET-MAD (PET-MAD-S 1.6, learned from r²SCAN without spin), with D3(BJ) added. From 2 choices of reacting atoms it relaxed 96 poses with the bonds half made, tried to climb from 2 of them to saddles, and drove the bonds from 10 other starts, and found 7 paths, repeats included. 5 of the lowest paths were then tried in DFT. The record gives one that runs downhill from the gas if there is one, and otherwise the lowest, preferring those without side reactions. Each saddle has a negative curvature in DFT, and was followed down on both sides. A lower path, or another reaction altogether, may exist. Any barrier between the gas and the path's start wasn't searched for in DFT. Beside those counts, a second search from 22 new starts, with another learned potential, offered DFT two further paths.", "zero_point_terms": "They are harmonic, from the vibrations of 13 atoms at and around the reacting bonds, with all the others held. DFT's are from central differences of 0.03 Å, which soften the turning of an X–H, so that a free H₂'s or HF's reads up to about 200i cm⁻¹. "}, "known_errors": ["This sort of step hasn't been checked against measurements. Where 17 saddles from the same search were set against experiments, mostly for small molecules on silicon and metals, r²SCAN+rVV10's energy from the gas was off by 0.38 eV on average (70% of their mean size), and too low in 16. These checks, and any counts of repeated searches, are from calculations in our DFT code, another code. The quickest 26 of 28 steps that were searched afresh in both codes had the same sort of outcome, though in one a search found only a part of the path. Their r²SCAN+rVV10 barriers and other energies differed by a mean 0.018 eV (under 2%), and by at most 0.05 eV but for two reaction energies (0.13 and 0.28 eV), whose searches probably found different products. The other 2 weren't compared.", "In a random 44 steps with a whole barrier, a harder search from another seed moved that by a mean 0.04 eV (3%), and lowered no highest saddle by over 0.05 eV, but in two it found only a barrier 0.3 or 0.5 eV (5 or 48%) higher. Of eight with a partial or stray path, it lowered one by 1.05 eV (75% of those barriers' mean). Of 11 with no barrier, it gave a saddle in one. ", "Energies are electronic ones, extrapolated to no smearing, with no zero-point, thermal or entropy terms and no spin–orbit coupling. They hold for this slab and coverage, and the slab's size wasn't varied for this case.", "A surface that earlier steps prepared may not be in its lowest form. "], "doubts": ["The alloy is modelled as ordered, with alternate cube planes of In and Ga, so that the two alternate along the face's chains."], "reacting_bonds": {"mechanism_searched": "The molecule's Br goes to Ga. Its H is drawn towards As, but may end elsewhere.", "site_and_mechanism": "over two atoms that aren't bonded", "bonds_to_form": ["Ga55–Br65"], "bonds_to_break": ["Br65–H66"], "pairs_that_the_search_drew_together": ["As59–H66"]}, "outcome": "Two saddles were found on the path. On its path the gas has already split at other atoms by intermediate 1, at -1.52 eV in r²SCAN+rVV10, and the way on to the named cation is uphill.", "values": [{"quantity": "barrier", "definition": "The energy of saddle 2 less that of intermediate 1. It's the path's largest rise from a minimum to a later saddle.", "eV": {"r²SCAN+rVV10": 1.06, "HSE06-D3(BJ)": 1.12, "rev-vdW-DF2": 0.93, "RPBE": 0.91}, "agreement": "The slab's 3 methods with dispersion span 0.19 eV, or 18% of r²SCAN+rVV10's value.", "zero_point_term_to_add_eV": {"r²SCAN+rVV10": -0.02}}, {"quantity": "saddle's energy from the gas", "definition": "The energy of saddle 1 less that of the reactants apart. It's negative where the saddle lies below the gas's level.", "eV": {"r²SCAN+rVV10": -0.27, "HSE06-D3(BJ)": -0.27, "rev-vdW-DF2": -0.18, "RPBE": 0.31}, "agreement": "The slab's 3 methods with dispersion agree on the sign, and span 0.09 eV, or 33% of r²SCAN+rVV10's value. RPBE, without dispersion, has the opposite sign to r²SCAN+rVV10.", "zero_point_term_to_add_eV": {"r²SCAN+rVV10": -0.05}}, {"quantity": "reverse barrier", "definition": "The energy of saddle 1 less that of intermediate 1. It's the largest such rise on the way back from the path's end.", "eV": {"r²SCAN+rVV10": 1.25, "HSE06-D3(BJ)": 1.36, "rev-vdW-DF2": 1.16, "RPBE": 1.15}, "agreement": "The slab's 3 methods with dispersion span 0.20 eV, or 16% of r²SCAN+rVV10's value.", "zero_point_term_to_add_eV": {"r²SCAN+rVV10": -0.11}}, {"quantity": "adsorption energy", "definition": "The energy of the path's start less that of the reactants apart. It's negative where the gas binds, before it reacts. Only places near the reacting sites were searched.", "eV": {"r²SCAN+rVV10": -0.46, "HSE06-D3(BJ)": -0.53, "rev-vdW-DF2": -0.42, "RPBE": 0.03}, "agreement": "The slab's 3 methods with dispersion agree on the sign, and span 0.11 eV, or 24% of r²SCAN+rVV10's value.", "zero_point_term_to_add_eV": {"r²SCAN+rVV10": 0.04}}, {"quantity": "reaction energy", "definition": "The energy of the path's end less that of the reactants apart. It's negative where the step releases energy. The product is the minimum in which this path ends, and may not be the lowest.", "eV": {"r²SCAN+rVV10": -0.88, "HSE06-D3(BJ)": -0.92, "rev-vdW-DF2": -0.76, "RPBE": -0.29}, "agreement": "The slab's 3 methods with dispersion agree on the sign, and span 0.16 eV, or 18% of r²SCAN+rVV10's value. RPBE, without dispersion, has the same sign as r²SCAN+rVV10.", "zero_point_term_to_add_eV": {"r²SCAN+rVV10": 0.05}}], "rate_constants": {"about": "log₁₀ of rates in s⁻¹ over one saddle at one site, by harmonic transition-state theory. Each takes its method's energies, and r²SCAN+rVV10's quantum vibrations of the atoms that the zero-point terms cover, with those under 50 cm⁻¹ raised to that. The spread is that of the methods with dispersion. It isn't the whole error, since tunnelling, other paths, anharmonic motion and the other atoms' entropy are left out. None is given where a barrier is too low for the theory, or from a molecule that the method binds by under 3kT. They haven't been checked against measurements, and aren't rates of growth or etching.", "tables": [{"of": "From the gas over saddle 1. It's for a free site and an ideal gas at 1 Torr, and holds while adsorbed molecules mostly desorb again. None is given where they would mostly fill the site.", "rates": [{"celsius": 600, "log10_per_second": {"r²SCAN+rVV10": 4.6, "HSE06-D3(BJ)": 4.6, "rev-vdW-DF2": 4.1, "RPBE": 1.2}, "spread_in_decades": 0.5}]}, {"of": "From intermediate 1 over saddle 2.", "rates": [{"celsius": 25, "log10_per_second": {"r²SCAN+rVV10": -5.0, "HSE06-D3(BJ)": -6.0, "rev-vdW-DF2": -2.8, "RPBE": -2.5}, "spread_in_decades": 3.2}, {"celsius": 250, "log10_per_second": {"r²SCAN+rVV10": 2.6, "HSE06-D3(BJ)": 2.0, "rev-vdW-DF2": 3.9, "RPBE": 4.0}, "spread_in_decades": 1.9}, {"celsius": 600, "log10_per_second": {"r²SCAN+rVV10": 6.7, "HSE06-D3(BJ)": 6.3, "rev-vdW-DF2": 7.4, "RPBE": 7.5}, "spread_in_decades": 1.1}]}, {"of": "Backwards from intermediate 1 over saddle 1.", "rates": [{"celsius": 25, "log10_per_second": {"r²SCAN+rVV10": -6.6, "HSE06-D3(BJ)": -8.5, "rev-vdW-DF2": -5.1, "RPBE": -5.0}, "spread_in_decades": 3.4}, {"celsius": 250, "log10_per_second": {"r²SCAN+rVV10": 1.9, "HSE06-D3(BJ)": 0.8, "rev-vdW-DF2": 2.7, "RPBE": 2.8}, "spread_in_decades": 1.9}, {"celsius": 600, "log10_per_second": {"r²SCAN+rVV10": 6.4, "HSE06-D3(BJ)": 5.8, "rev-vdW-DF2": 7.0, "RPBE": 7.0}, "spread_in_decades": 1.2}]}]}, "states": {"about": "All of these are r²SCAN+rVV10's, unless a key names another method. An atom's number is its place in the cell, and a bonded neighbour is any atom within about 1.3 times the sum of the covalent radii, which at a saddle can be a mere contact. Energies count from the surface before the step, with any arriving gas far away. An imaginary wavenumber is from DFT's curvature along a direction that the optimiser's model gave, so its size is roughly a lower limit. Stiff vibrations are the harmonic ones above 1300 cm⁻¹, of the atoms around the reacting bonds alone. A slab's gap and edges are those of the whole thin slab at its k-points, surface states and underside included, so they aren't the material's own. Those points omit Γ, so they can overstate even the slab's gap, and serve only to compare states. Where a molecule has no bound empty level, its LUMO is a state of its box. The dipole is the whole cell's, and is positive where its positive end is on top. Bader's charges are from VASP's smooth valence density, in basins that critic2 found, and in tests lay up to 0.23 e from those of our DFT code (about 6% of Si's, and 10% of H's). ", "in_order": [{"state": "the surface before the step", "is": "a minimum", "stiff_vibrations_per_cm": [2187, 2193], "bonded_neighbours_Å": {"Ga55": "Br61 2.30, Br63 2.51, As49 2.46, As58 2.47", "As59": "Ga56 2.44, In54 2.59, In40 2.64"}, "bader_charges_e": {"Ga55": 1.06, "As59": -0.62}, "gap_eV": {"r²SCAN+rVV10": 1.59, "HSE06-D3(BJ)": 1.96}, "band_edges_from_the_vacuum_eV": {"r²SCAN+rVV10": {"highest_filled": -5.67, "lowest_empty": -4.07}, "HSE06-D3(BJ)": {"highest_filled": -5.84, "lowest_empty": -3.88}}, "dipole_e_Å": -0.2}, {"state": "the arriving gas", "is": "a molecule of HBr", "lengths_Å": {"Br65–H66": 1.42}, "stiff_vibrations_per_cm": [2650], "bonded_neighbours_Å": {"Br65": "H66 1.42", "H66": "Br65 1.42"}, "bader_charges_e": {"Br65": -0.13, "H66": 0.13}, "homo_lumo_gap_eV": {"r²SCAN+rVV10": 6.77, "HSE06-D3(BJ)": 7.31}}, {"state": "the path's start", "is": "a minimum", "energy_eV": -0.46, "lengths_Å": {"Ga55–Br65": 5.15, "Br65–H66": 1.44, "As59–H66": 3.4}, "stiff_vibrations_per_cm": [2180, 2224, 2409], "bonded_neighbours_Å": {"Ga55": "Br61 2.30, Br63 2.55, As49 2.46, As58 2.46", "As59": "Ga56 2.43, In54 2.60, In40 2.63", "Br65": "H66 1.44, In54 3.10", "H66": "Br65 1.44"}, "bader_charges_e": {"Ga55": 1.05, "As59": -0.65, "Br65": -0.17, "H66": 0.19, "sum over the atoms from the gas": 0.02}, "gap_eV": {"r²SCAN+rVV10": 1.57, "HSE06-D3(BJ)": 1.94}, "dipole_e_Å": -0.08, "other_bonds_since_the_reactants": "In54–Br65 formed"}, {"state": "saddle 1", "is": "a saddle", "energy_eV": -0.27, "lengths_Å": {"Ga55–Br65": 5.26, "Br65–H66": 1.74, "As59–H66": 1.8}, "angles_deg": {"H66–Br65–Ga55": 86}, "imaginary_wavenumber_per_cm": 432, "stiff_vibrations_per_cm": [2186, 2192], "bonded_neighbours_Å": {"Ga55": "Br61 2.29, Br63 2.53, As49 2.46, As58 2.46", "As59": "H66 1.80, Ga56 2.44, In40 2.65, In54 2.66", "Br65": "H66 1.74, In54 2.80", "H66": "Br65 1.74, As59 1.80"}, "bader_charges_e": {"Ga55": 1.06, "As59": -0.67, "Br65": -0.42, "H66": 0.15, "sum over the atoms from the gas": -0.27}, "gap_eV": {"r²SCAN+rVV10": 1.62, "HSE06-D3(BJ)": 1.99}, "dipole_e_Å": -0.33, "other_bonds_since_the_reactants": "In54–Br65 formed"}, {"state": "intermediate 1", "is": "a minimum", "energy_eV": -1.52, "lengths_Å": {"Ga55–Br65": 5.28, "Br65–H66": 4.45, "As59–H66": 1.51}, "stiff_vibrations_per_cm": [2140, 2175, 2186], "bonded_neighbours_Å": {"Ga55": "Br61 2.29, Br63 2.55, As58 2.45, As49 2.45", "As59": "H66 1.51, Ga56 2.47, In40 2.63, In54 2.69", "Br65": "In54 2.54", "H66": "As59 1.51"}, "bader_charges_e": {"Ga55": 1.06, "As59": -0.31, "Br65": -0.57, "H66": -0.2, "sum over the atoms from the gas": -0.77}, "gap_eV": {"r²SCAN+rVV10": 1.59, "HSE06-D3(BJ)": 1.97}, "dipole_e_Å": -0.36, "other_bonds_since_the_reactants": "In54–Br65 formed"}, {"state": "saddle 2", "is": "a saddle", "energy_eV": -0.46, "lengths_Å": {"Ga55–Br65": 3.31, "Br65–H66": 4.21, "As59–H66": 1.51}, "angles_deg": {"H66–Br65–Ga55": 94}, "stiff_vibrations_per_cm": [2112, 2121, 2190], "bonded_neighbours_Å": {"Ga55": "Br61 2.27, Br63 2.39, As58 2.39", "As59": "H66 1.51, Ga56 2.43, In40 2.63, In54 2.67", "Br65": "In54 2.62", "H66": "As59 1.51"}, "bader_charges_e": {"Ga55": 1.11, "As59": -0.31, "Br65": -0.59, "H66": -0.2, "sum over the atoms from the gas": -0.79}, "gap_eV": {"r²SCAN+rVV10": 1.33, "HSE06-D3(BJ)": 1.71}, "dipole_e_Å": -0.15, "other_bonds_since_the_reactants": "In54–Br65 formed, and As49–Ga55 parted"}, {"state": "the path's end", "is": "a minimum", "energy_eV": -0.88, "lengths_Å": {"Ga55–Br65": 2.45, "Br65–H66": 4.06, "As59–H66": 1.51}, "stiff_vibrations_per_cm": [2099, 2136, 2193], "bonded_neighbours_Å": {"Ga55": "Br61 2.29, Br65 2.45, Br63 2.45, As58 2.43", "As59": "H66 1.51, Ga56 2.43, In40 2.63, In54 2.64", "Br65": "Ga55 2.45, In54 2.82", "H66": "As59 1.51"}, "bader_charges_e": {"Ga55": 1.19, "As59": -0.33, "Br65": -0.53, "H66": -0.19, "sum over the atoms from the gas": -0.72}, "gap_eV": {"r²SCAN+rVV10": 1.49, "HSE06-D3(BJ)": 1.86}, "dipole_e_Å": -0.18, "other_bonds_since_the_reactants": "In54–Br65 formed, and As49–Ga55 parted"}]}, "structures": {"about": "Positions in Å of the reacting groups and the atoms that hold them, with the vacuum along +z. The minima and saddles are r²SCAN+rVV10's. The slab is periodic in its plane, so two bonded atoms may be printed a cell apart.", "the path's start": "In40 10.15 10.60 12.70; As49 9.66 2.45 14.55; In54 7.00 9.78 14.35; Ga55 7.92 3.68 15.77; Ga56 10.32 7.25 14.35; As58 5.96 4.71 14.71; As59 9.50 9.45 14.97; Br61 7.44 2.72 17.81; Br63 9.23 5.78 16.37; Br65 6.19 8.38 17.00; H66 7.43 7.64 16.96", "saddle 1": "In40 10.18 10.67 12.66; As49 9.67 2.44 14.55; In54 6.88 9.75 14.33; Ga55 7.98 3.71 15.80; Ga56 10.34 7.12 14.39; As58 6.02 4.80 14.79; As59 9.46 9.35 14.85; Br61 7.52 2.72 17.82; Br63 9.42 5.70 16.38; Br65 6.81 8.71 16.93; H66 8.35 9.10 16.24", "saddle 2": "In40 10.23 10.77 12.53; As49 9.43 2.55 14.73; In54 6.63 9.63 14.66; Ga55 7.42 4.99 16.41; Ga56 10.41 7.17 14.27; As58 5.87 4.79 14.60; As59 9.27 9.30 14.49; Br61 7.02 4.12 18.46; Br63 9.60 5.97 16.50; Br65 6.26 8.07 16.74; H66 9.94 9.86 15.72", "the path's end": "In40 10.23 10.78 12.50; As49 9.41 2.52 14.71; In54 6.66 9.74 14.47; Ga55 6.99 5.99 16.72; Ga56 10.34 7.15 14.32; As58 5.86 5.02 14.79; As59 9.26 9.32 14.46; Br61 6.58 5.09 18.78; Br63 9.42 6.07 16.52; Br65 6.29 8.32 16.87; H66 9.85 9.89 15.73"}, "run_times": ["search for the lowest product with the learned potential PET-MAD and D3(BJ), 4 runs (62 to 66 atoms): 113 to 174 s each on 16 vCPUs (AMD EPYC, Intel Xeon).", "r²SCAN+rVV10 relaxation in VASP, with the learned potential PET-MAD choosing the steps, 11 runs (60 to 66 atoms): 681 to 1,663 s each on 32 vCPUs (AMD EPYC, Intel Xeon).", "r²SCAN+rVV10 single point in VASP, after a rough start in RPBE, 16 runs (60 to 66 atoms): 1,145 to 2,390 s each on 32 vCPUs (AMD EPYC, Intel Xeon).", "r²SCAN+rVV10 relaxation of a molecule in VASP, with the learned potential PET-MAD choosing the steps (2 atoms): 61 s on 8 vCPUs (AMD EPYC).", "r²SCAN+rVV10 single point of a molecule in VASP, after a rough start in RPBE (2 atoms): 95 s on 8 vCPUs (AMD EPYC).", "relaxations with the learned potential PET-MAD and D3(BJ) (64 atoms): 79 s on 8 vCPUs (Intel Xeon).", "search for the step's paths with the learned potential PET-MAD and D3(BJ) (66 atoms): 1,038 s on 16 vCPUs (Intel Xeon).", "starts for a second search with the learned potential PET-MAD and D3(BJ) (66 atoms): 171 s on 8 vCPUs (Intel Xeon).", "searches for saddles and their ends with a learned potential, and not DFT (66 atoms): 44 s on one shared H100.", "single points on a second search's paths with the learned potential PET-MAD and D3(BJ) (66 atoms): 25 s on 4 vCPUs (Intel Xeon).", "r²SCAN+rVV10 search for saddles and their ends in VASP, with the learned potential PET-MAD choosing the steps (66 atoms): 19,418 s on 32 vCPUs (AMD EPYC).", "rev-vdW-DF2 single point of a molecule in VASP, after a rough start in RPBE (2 atoms): 32 s on 8 vCPUs (AMD EPYC).", "RPBE single point of a molecule in VASP, after a rough start in RPBE (2 atoms): 15 s on 8 vCPUs (AMD EPYC).", "HSE06-D3(BJ) single point of a molecule in VASP, after a rough start in RPBE (2 atoms): 23 s on 8 vCPUs (AMD EPYC).", "rev-vdW-DF2 single point in VASP, after a rough start in RPBE, 6 runs (64 to 66 atoms): 975 to 1,222 s each on 32 vCPUs (AMD EPYC).", "RPBE single point in VASP, after a rough start in RPBE, 6 runs (64 to 66 atoms): 479 to 843 s each on 32 vCPUs (AMD EPYC, Intel Xeon).", "HSE06-D3(BJ) single point in VASP, after a rough start in RPBE, 6 runs (64 to 66 atoms): 5,761 to 12,766 s each on 32 vCPUs (AMD EPYC, Intel Xeon).", "r²SCAN+rVV10 force constants by finite differences in VASP, 6 runs (64 to 66 atoms): 12,023 to 19,540 s each on 32 vCPUs (AMD EPYC, Intel Xeon).", "r²SCAN+rVV10 force constants by finite differences in VASP (2 atoms): 238 s on 8 vCPUs (AMD EPYC)."]}